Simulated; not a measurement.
{"series": "on α-cristobalite SiO₂(101) with 4.9 single silanols per nm²: a precursor of Co binds at O–H and loses acac as Hacac", "what_changes": "the rest of the precursor", "about": "These values are gathered from the members' own records, and the series may have further members that aren't given here. A pair of members is compared in the methods that have both. The methods disagree on it if two put it in opposite orders, each by more than any stated margin, and it's otherwise too close to tell if one is within that margin. Signs are counted likewise. A percentage is null where the mean size is within the margin. Agreement between methods doesn't show that they're right.", "quantities": [{"quantity": "the barrier from the lowest earlier minimum on the surface to the saddle, in eV", "methods_and_checks": ["Plane-wave PAW DFT on slabs in the DFT code, with no zero-point terms. A learned potential proposed the structures, r²SCAN+rVV10 converged them, and any other method is a single point on those. This sort of step missed our check against measurements. Against 4 measured apparent activation energies, of silanes with silica's OH and of water with Al–CH₃, with zero-point terms added, r²SCAN+rVV10 was off by 0.27 eV on average (31% of their mean size), and too low in 2. On the same structures the error was 0.26 eV (30%) in HSE06-D3(BJ), 0.28 eV (33%) in rev-vdW-DF2, 0.48 eV (56%) in RPBE. Of 5 differences over 0.3 eV between those cases, r²SCAN+rVV10 had the right sign in 3, and was off by 0.45 eV (55%) on average. One reference was measured in supercritical CO₂, and one is our slope through two measured rates. No barrier of a metal precursor, or on a nitride, was checked. As a rough test of energies, one molecule's ligand exchanges in r²SCAN+rVV10 released this share of a whole cycle's measured heat, which includes the film's condensation: 72% for Al₂O₃. RPBE has no dispersion term, so can put a state that dispersion binds, as it does a large adsorbed molecule, far too high. The methods' agreement is therefore also counted without it."], "members": [{"member": "Co(acac)₂", "note": "Its own record lists a doubt.", "r²SCAN+rVV10": 0.42, "HSE06-D3(BJ)": 0.4, "rev-vdW-DF2": 0.4, "RPBE": 0.48, "ωB97M-V": 0.48}, {"member": "Co(acac)₃", "note": "Its own record lists a doubt. Its saddle is very loose, or another motion's.", "r²SCAN+rVV10": 1.45, "HSE06-D3(BJ)": 1.32, "rev-vdW-DF2": 1.41, "RPBE": 1.31, "ωB97M-V": 1.49}], "agreement": {"margin": 0.03, "all methods but RPBE": {"on_each_member's_sign": {"agree": 2, "disagree": 0}, "on_each_pair's_order": {"agree": 1, "disagree": 0}}, "all methods": {"on_each_member's_sign": {"agree": 2, "disagree": 0}, "on_each_pair's_order": {"agree": 1, "disagree": 0}}, "HSE06-D3(BJ) against r²SCAN+rVV10": {"on_each_member's_sign": {"agree": 2, "disagree": 0}, "on_each_pair's_order": {"agree": 1, "disagree": 0}, "mean_difference": -0.075, "mean_absolute_difference_as_percent_of_the_mean_size": 8.0, "mean_absolute_difference_in_changes_between_members_as_percent_of_their_mean_size": 10.7}, "rev-vdW-DF2 against r²SCAN+rVV10": {"on_each_member's_sign": {"agree": 2, "disagree": 0}, "on_each_pair's_order": {"agree": 1, "disagree": 0}, "mean_difference": -0.03, "mean_absolute_difference_as_percent_of_the_mean_size": 3.2, "mean_absolute_difference_in_changes_between_members_as_percent_of_their_mean_size": 1.9}, "ωB97M-V against r²SCAN+rVV10": {"on_each_member's_sign": {"agree": 2, "disagree": 0}, "on_each_pair's_order": {"agree": 1, "disagree": 0}, "mean_difference": 0.05, "mean_absolute_difference_as_percent_of_the_mean_size": 5.3, "mean_absolute_difference_in_changes_between_members_as_percent_of_their_mean_size": 1.9}, "RPBE against r²SCAN+rVV10": {"on_each_member's_sign": {"agree": 2, "disagree": 0}, "on_each_pair's_order": {"agree": 1, "disagree": 0}, "mean_difference": -0.04, "mean_absolute_difference_as_percent_of_the_mean_size": 10.7, "mean_absolute_difference_in_changes_between_members_as_percent_of_their_mean_size": 19.4}}}, {"quantity": "the largest rise on the whole way from the reactants to the products, any desorption included, in eV", "methods_and_checks": ["Plane-wave PAW DFT on slabs in the DFT code, with no zero-point terms. A learned potential proposed the structures, r²SCAN+rVV10 converged them, and any other method is a single point on those. This sort of step missed our check against measurements. Against 4 measured apparent activation energies, of silanes with silica's OH and of water with Al–CH₃, with zero-point terms added, r²SCAN+rVV10 was off by 0.27 eV on average (31% of their mean size), and too low in 2. On the same structures the error was 0.26 eV (30%) in HSE06-D3(BJ), 0.28 eV (33%) in rev-vdW-DF2, 0.48 eV (56%) in RPBE. Of 5 differences over 0.3 eV between those cases, r²SCAN+rVV10 had the right sign in 3, and was off by 0.45 eV (55%) on average. One reference was measured in supercritical CO₂, and one is our slope through two measured rates. No barrier of a metal precursor, or on a nitride, was checked. As a rough test of energies, one molecule's ligand exchanges in r²SCAN+rVV10 released this share of a whole cycle's measured heat, which includes the film's condensation: 72% for Al₂O₃. RPBE has no dispersion term, so can put a state that dispersion binds, as it does a large adsorbed molecule, far too high. The methods' agreement is therefore also counted without it."], "members": [{"member": "Co(acac)₂", "note": "Its own record lists a doubt.", "r²SCAN+rVV10": 1.59, "HSE06-D3(BJ)": 1.49, "rev-vdW-DF2": 1.29, "RPBE": 1.01, "ωB97M-V": 1.64}, {"member": "Co(acac)₃", "note": "Its own record lists a doubt.", "r²SCAN+rVV10": 1.84, "HSE06-D3(BJ)": 1.58, "rev-vdW-DF2": 1.68, "RPBE": 1.64, "ωB97M-V": 1.88}], "agreement": {"margin": 0.03, "all methods but RPBE": {"on_each_member's_sign": {"agree": 2, "disagree": 0}, "on_each_pair's_order": {"agree": 1, "disagree": 0}}, "all methods": {"on_each_member's_sign": {"agree": 2, "disagree": 0}, "on_each_pair's_order": {"agree": 1, "disagree": 0}}, "HSE06-D3(BJ) against r²SCAN+rVV10": {"on_each_member's_sign": {"agree": 2, "disagree": 0}, "on_each_pair's_order": {"agree": 1, "disagree": 0}, "mean_difference": -0.18, "mean_absolute_difference_as_percent_of_the_mean_size": 10.5, "mean_absolute_difference_in_changes_between_members_as_percent_of_their_mean_size": 64.0}, "rev-vdW-DF2 against r²SCAN+rVV10": {"on_each_member's_sign": {"agree": 2, "disagree": 0}, "on_each_pair's_order": {"agree": 1, "disagree": 0}, "mean_difference": -0.23, "mean_absolute_difference_as_percent_of_the_mean_size": 13.4, "mean_absolute_difference_in_changes_between_members_as_percent_of_their_mean_size": 56.0}, "ωB97M-V against r²SCAN+rVV10": {"on_each_member's_sign": {"agree": 2, "disagree": 0}, "on_each_pair's_order": {"agree": 1, "disagree": 0}, "mean_difference": 0.045, "mean_absolute_difference_as_percent_of_the_mean_size": 2.6, "mean_absolute_difference_in_changes_between_members_as_percent_of_their_mean_size": 4.0}, "RPBE against r²SCAN+rVV10": {"on_each_member's_sign": {"agree": 2, "disagree": 0}, "on_each_pair's_order": {"agree": 1, "disagree": 0}, "mean_difference": -0.39, "mean_absolute_difference_as_percent_of_the_mean_size": 22.7, "mean_absolute_difference_in_changes_between_members_as_percent_of_their_mean_size": 152.0}}}, {"quantity": "the saddle's energy from the gas, in eV", "methods_and_checks": ["Plane-wave PAW DFT on slabs in the DFT code, with no zero-point terms. A learned potential proposed the structures, r²SCAN+rVV10 converged them, and any other method is a single point on those. This sort of step missed our check against measurements. Against 4 measured apparent activation energies, of silanes with silica's OH and of water with Al–CH₃, with zero-point terms added, r²SCAN+rVV10 was off by 0.27 eV on average (31% of their mean size), and too low in 2. On the same structures the error was 0.26 eV (30%) in HSE06-D3(BJ), 0.28 eV (33%) in rev-vdW-DF2, 0.48 eV (56%) in RPBE. Of 5 differences over 0.3 eV between those cases, r²SCAN+rVV10 had the right sign in 3, and was off by 0.45 eV (55%) on average. One reference was measured in supercritical CO₂, and one is our slope through two measured rates. No barrier of a metal precursor, or on a nitride, was checked. As a rough test of energies, one molecule's ligand exchanges in r²SCAN+rVV10 released this share of a whole cycle's measured heat, which includes the film's condensation: 72% for Al₂O₃. RPBE has no dispersion term, so can put a state that dispersion binds, as it does a large adsorbed molecule, far too high. The methods' agreement is therefore also counted without it."], "members": [{"member": "Co(acac)₂", "note": "Its own record lists a doubt.", "r²SCAN+rVV10": -0.92, "HSE06-D3(BJ)": -0.97, "rev-vdW-DF2": -0.6, "RPBE": 1.01, "ωB97M-V": -0.99}, {"member": "Co(acac)₃", "note": "Its own record lists a doubt. Its saddle is very loose, or another motion's.", "r²SCAN+rVV10": 0.01, "HSE06-D3(BJ)": -0.12, "rev-vdW-DF2": 0.19, "RPBE": 1.64, "ωB97M-V": 0.01}], "agreement": {"margin": 0.03, "all methods but RPBE": {"on_each_member's_sign": {"agree": 1, "disagree": 1}, "on_each_pair's_order": {"agree": 1, "disagree": 0}}, "all methods": {"on_each_member's_sign": {"agree": 0, "disagree": 2}, "on_each_pair's_order": {"agree": 1, "disagree": 0}}, "HSE06-D3(BJ) against r²SCAN+rVV10": {"on_each_member's_sign": {"agree": 1, "disagree": 0, "too_close_to_tell": 1}, "on_each_pair's_order": {"agree": 1, "disagree": 0}, "mean_difference": -0.09, "mean_absolute_difference_as_percent_of_the_mean_size": 19.4, "mean_absolute_difference_in_changes_between_members_as_percent_of_their_mean_size": 8.6}, "rev-vdW-DF2 against r²SCAN+rVV10": {"on_each_member's_sign": {"agree": 1, "disagree": 0, "too_close_to_tell": 1}, "on_each_pair's_order": {"agree": 1, "disagree": 0}, "mean_difference": 0.25, "mean_absolute_difference_as_percent_of_the_mean_size": 53.8, "mean_absolute_difference_in_changes_between_members_as_percent_of_their_mean_size": 15.1}, "ωB97M-V against r²SCAN+rVV10": {"on_each_member's_sign": {"agree": 1, "disagree": 0, "too_close_to_tell": 1}, "on_each_pair's_order": {"agree": 1, "disagree": 0}, "mean_difference": -0.035, "mean_absolute_difference_as_percent_of_the_mean_size": 7.5, "mean_absolute_difference_in_changes_between_members_as_percent_of_their_mean_size": 7.5}, "RPBE against r²SCAN+rVV10": {"on_each_member's_sign": {"agree": 0, "disagree": 1, "too_close_to_tell": 1}, "on_each_pair's_order": {"agree": 1, "disagree": 0}, "mean_difference": 1.78, "mean_absolute_difference_as_percent_of_the_mean_size": 382.8, "mean_absolute_difference_in_changes_between_members_as_percent_of_their_mean_size": 32.3}}}, {"quantity": "the adsorption energy, in eV", "methods_and_checks": ["Plane-wave PAW DFT on slabs in the DFT code, with no zero-point terms. A learned potential proposed the structures, r²SCAN+rVV10 converged them, and any other method is a single point on those. This sort of step missed our check against measurements. Against 4 measured apparent activation energies, of silanes with silica's OH and of water with Al–CH₃, with zero-point terms added, r²SCAN+rVV10 was off by 0.27 eV on average (31% of their mean size), and too low in 2. On the same structures the error was 0.26 eV (30%) in HSE06-D3(BJ), 0.28 eV (33%) in rev-vdW-DF2, 0.48 eV (56%) in RPBE. Of 5 differences over 0.3 eV between those cases, r²SCAN+rVV10 had the right sign in 3, and was off by 0.45 eV (55%) on average. One reference was measured in supercritical CO₂, and one is our slope through two measured rates. No barrier of a metal precursor, or on a nitride, was checked. As a rough test of energies, one molecule's ligand exchanges in r²SCAN+rVV10 released this share of a whole cycle's measured heat, which includes the film's condensation: 72% for Al₂O₃. RPBE has no dispersion term, so can put a state that dispersion binds, as it does a large adsorbed molecule, far too high. The methods' agreement is therefore also counted without it."], "members": [{"member": "Co(acac)₂", "note": "Its own record lists a doubt.", "r²SCAN+rVV10": -1.34, "HSE06-D3(BJ)": -1.38, "rev-vdW-DF2": -1.0, "RPBE": 0.53, "ωB97M-V": -1.47}, {"member": "Co(acac)₃", "note": "Its own record lists a doubt.", "r²SCAN+rVV10": -1.44, "HSE06-D3(BJ)": -1.44, "rev-vdW-DF2": -1.22, "RPBE": 0.33, "ωB97M-V": -1.49}], "agreement": {"margin": 0.03, "all methods but RPBE": {"on_each_member's_sign": {"agree": 2, "disagree": 0}, "on_each_pair's_order": {"agree": 0, "disagree": 0, "too_close_to_tell": 1}}, "all methods": {"on_each_member's_sign": {"agree": 0, "disagree": 2}, "on_each_pair's_order": {"agree": 0, "disagree": 0, "too_close_to_tell": 1}}, "HSE06-D3(BJ) against r²SCAN+rVV10": {"on_each_member's_sign": {"agree": 2, "disagree": 0}, "on_each_pair's_order": {"agree": 1, "disagree": 0}, "mean_difference": -0.02, "mean_absolute_difference_as_percent_of_the_mean_size": 1.4, "mean_absolute_difference_in_changes_between_members_as_percent_of_their_mean_size": 40.0}, "rev-vdW-DF2 against r²SCAN+rVV10": {"on_each_member's_sign": {"agree": 2, "disagree": 0}, "on_each_pair's_order": {"agree": 1, "disagree": 0}, "mean_difference": 0.28, "mean_absolute_difference_as_percent_of_the_mean_size": 20.1, "mean_absolute_difference_in_changes_between_members_as_percent_of_their_mean_size": 120.0}, "ωB97M-V against r²SCAN+rVV10": {"on_each_member's_sign": {"agree": 2, "disagree": 0}, "on_each_pair's_order": {"agree": 0, "disagree": 0, "too_close_to_tell": 1}, "mean_difference": -0.09, "mean_absolute_difference_as_percent_of_the_mean_size": 6.5, "mean_absolute_difference_in_changes_between_members_as_percent_of_their_mean_size": 80.0}, "RPBE against r²SCAN+rVV10": {"on_each_member's_sign": {"agree": 0, "disagree": 2}, "on_each_pair's_order": {"agree": 1, "disagree": 0}, "mean_difference": 1.82, "mean_absolute_difference_as_percent_of_the_mean_size": 130.9, "mean_absolute_difference_in_changes_between_members_as_percent_of_their_mean_size": 100.0}}}, {"quantity": "the reaction energy, in eV", "methods_and_checks": ["Plane-wave PAW DFT on slabs in the DFT code, with no zero-point terms. A learned potential proposed the structures, r²SCAN+rVV10 converged them, and any other method is a single point on those. This sort of step missed our check against measurements. Against 4 measured apparent activation energies, of silanes with silica's OH and of water with Al–CH₃, with zero-point terms added, r²SCAN+rVV10 was off by 0.27 eV on average (31% of their mean size), and too low in 2. On the same structures the error was 0.26 eV (30%) in HSE06-D3(BJ), 0.28 eV (33%) in rev-vdW-DF2, 0.48 eV (56%) in RPBE. Of 5 differences over 0.3 eV between those cases, r²SCAN+rVV10 had the right sign in 3, and was off by 0.45 eV (55%) on average. One reference was measured in supercritical CO₂, and one is our slope through two measured rates. No barrier of a metal precursor, or on a nitride, was checked. As a rough test of energies, one molecule's ligand exchanges in r²SCAN+rVV10 released this share of a whole cycle's measured heat, which includes the film's condensation: 72% for Al₂O₃. RPBE has no dispersion term, so can put a state that dispersion binds, as it does a large adsorbed molecule, far too high. The methods' agreement is therefore also counted without it."], "members": [{"member": "Co(acac)₂", "note": "Its own record lists a doubt.", "r²SCAN+rVV10": -0.05, "HSE06-D3(BJ)": -0.16, "rev-vdW-DF2": -0.01, "RPBE": 0.39, "ωB97M-V": -0.12}, {"member": "Co(acac)₃", "note": "Its own record lists a doubt. In RPBE another of its products lies lower.", "r²SCAN+rVV10": -0.04, "HSE06-D3(BJ)": -0.18, "rev-vdW-DF2": 0.09, "RPBE": 1.14, "ωB97M-V": -0.2}], "agreement": {"margin": 0.03, "all methods but RPBE": {"on_each_member's_sign": {"agree": 0, "disagree": 1, "too_close_to_tell": 1}, "on_each_pair's_order": {"agree": 0, "disagree": 1}}, "all methods": {"on_each_member's_sign": {"agree": 0, "disagree": 2}, "on_each_pair's_order": {"agree": 0, "disagree": 1}}, "HSE06-D3(BJ) against r²SCAN+rVV10": {"on_each_member's_sign": {"agree": 2, "disagree": 0}, "on_each_pair's_order": {"agree": 0, "disagree": 0, "too_close_to_tell": 1}, "mean_difference": -0.125, "mean_absolute_difference_as_percent_of_the_mean_size": 277.8, "mean_absolute_difference_in_changes_between_members_as_percent_of_their_mean_size": null}, "rev-vdW-DF2 against r²SCAN+rVV10": {"on_each_member's_sign": {"agree": 0, "disagree": 1, "too_close_to_tell": 1}, "on_each_pair's_order": {"agree": 0, "disagree": 0, "too_close_to_tell": 1}, "mean_difference": 0.085, "mean_absolute_difference_as_percent_of_the_mean_size": 188.9, "mean_absolute_difference_in_changes_between_members_as_percent_of_their_mean_size": null}, "ωB97M-V against r²SCAN+rVV10": {"on_each_member's_sign": {"agree": 2, "disagree": 0}, "on_each_pair's_order": {"agree": 0, "disagree": 0, "too_close_to_tell": 1}, "mean_difference": -0.115, "mean_absolute_difference_as_percent_of_the_mean_size": 255.6, "mean_absolute_difference_in_changes_between_members_as_percent_of_their_mean_size": null}, "RPBE against r²SCAN+rVV10": {"on_each_member's_sign": {"agree": 0, "disagree": 2}, "on_each_pair's_order": {"agree": 0, "disagree": 0, "too_close_to_tell": 1}, "mean_difference": 0.81, "mean_absolute_difference_as_percent_of_the_mean_size": 1800.0, "mean_absolute_difference_in_changes_between_members_as_percent_of_their_mean_size": null}}}]}